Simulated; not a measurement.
{"material": "amorphous Hf₂Sc₂O₇ on 4H-SiC", "family": "amorphous insulators on GaN and silicon carbide", "design": {"channel": "4H-SiC", "host": "Sc", "guest": "Hf", "share": 0.5, "nitrogen": 0}, "what": "one periodic stack of amorphous Hf₂Sc₂O₇ and 4H-SiC(0001), with two interfaces", "formula": "Hf18Sc18C120H24O75Si120", "method": "Quenched from the melt with the learned potential PET-MAD, and partly relaxed in r²SCAN with the channel's inner planes held. The barriers use this stack's line-up, HSE06 edges for the channel, and dielectric-dependent PBE0 edges for the vibrating glass. The channel is two mirrored halves, whose backs are capped with hydrogen and face each other across a gap.", "check_against_measurements": {"summary": "Barriers for holes were compared with 18 photoemission values from three groups, mostly of simple oxides on GaN. A change of insulator within one group's values was 0.63 eV off, against 1.03 eV for predicting no change, but among the metal oxides alone it was hardly better than predicting no change. Barriers for electrons failed the same check (1.6 eV off, no better than no change), and oxynitrides, the interface's own dipole and the other properties are unchecked.", "properties": {"barrier for holes": {"bar": "missed, with an error in a change of 0.63 eV, where 0.5 was allowed and predicting no change gives 1.03", "least_change_taken_as_resolved": "0.65 eV"}}, "failed": {"barrier for electrons": "an error in a change of 1.63 eV, against a bar of 0.50 and 1.60 for predicting no change"}}, "known_limit": "Against 12 measured cases on GaN and SiC, ten of this method's conduction edges were within about 0.8 eV, as often high as low. MgO's was about 3 eV too low, and that of an oxide of Al and Ti 1.5 eV too high. So a change in the barrier for electrons between insulators was no better than predicting none.", "caveats": ["By our own rule, a cell is partly crystallised if its cations' strongest Bragg peak is over half a perfect crystal's. Glassy ones have 0.15 to 0.4 of it, and some lie between.", "The hybrid's gaps of these glasses can miss those of real films by about 2 eV either way. Silica's is 9.9 eV against a measured 8.9 (Afanas'ev and Stesmans, 2000), and MgO's barriers on GaN are 2.3 eV for holes and 0.1 for electrons, against a measured 1.2 and 2.8 (Supardan and colleagues, 2019)."], "against_photoemission": "This very pair wasn't compared. In the check's Al₂Hf₂O₇ on 4H-SiC, the insulator's conduction edge over the channel's valence edge is 0.24 eV below one group's measured value, and the barrier for holes is 1.01 eV above one group's measured value. In the check's HfO₂ on 4H-SiC, the insulator's conduction edge over the channel's valence edge is 0.23 eV above one group's measured value, and the barrier for holes is 0.57 eV above one group's measured value. This design may miss by another amount.", "quench_ps": 14.1, "partly_crystallised": false, "strongest_bragg_peak_of_the_cations": 0.332, "barriers_ev": {"electrons": 0.982, "holes": 1.96}, "r2scan_gap_at_one_k_point_ev": 2.928, "largest_force_left_ev_angstrom": 0.069, "structure_from_learned_potential": {"lattice_angstrom": [[9.228, 5.328, 0.0], [-9.228, 5.328, 0.0], [0.0, 0.0, 43.996]], "sites_fractional": [["Si", 0.0, 0.4978, 0.6236], ["Si", 0.1647, 0.8315, 0.6234], ["Si", 0.9979, 0.9954, 0.621], ["Si", 0.1642, 0.3299, 0.6236], ["Si", 0.3292, 0.6623, 0.624], ["Si", 0.3334, 0.1631, 0.6251], ["Si", 0.4987, 0.4963, 0.6243], ["Si", 0.6607, 0.8258, 0.623], ["Si", 0.5024, 0.9993, 0.6235], ["Si", 0.6669, 0.3272, 0.6239], ["Si", 0.8318, 0.664, 0.6222], ["Si", 0.831, 0.1624, 0.6212], ["C", 0.1647, 0.6647, 0.6093], ["C", 0.3335, 0.9978, 0.6098], ["C", 0.1672, 0.1646, 0.6094], ["C", 0.3314, 0.4969, 0.6094], ["C", 0.4959, 0.8301, 0.6091], ["C", 0.4999, 0.3293, 0.61], ["C", 0.6646, 0.6619, 0.6087], ["C", 0.83, 0.9945, 0.6082], ["C", 0.6655, 0.1635, 0.608], ["C", 0.8324, 0.4962, 0.6093], ["C", 0.9991, 0.8299, 0.608], ["C", 0.9995, 0.3316, 0.6088], ["Si", 0.1664, 0.6664, 0.566], ["Si", 0.3335, 0.9999, 0.5663], ["Si", 0.1675, 0.1669, 0.566], ["Si", 0.333, 0.4995, 0.5662], ["Si", 0.4989, 0.8327, 0.566], ["Si", 0.4999, 0.3325, 0.5665], ["Si", 0.666, 0.6656, 0.5658], ["Si", 0.8323, 0.9987, 0.5654], ["Si", 0.666, 0.1662, 0.5654], ["Si", 0.8329, 0.4991, 0.566], ["Si", 0.9999, 0.8326, 0.5653], ["Si", 0.0003, 0.3336, 0.5657], ["C", 0.1667, 0.5, 0.5515], ["C", 0.3333, 0.8333, 0.5515], ["C", 0.1667, 1.0, 0.5515], ["C", 0.3333, 0.3333, 0.5515], ["C", 0.5, 0.6667, 0.5515], ["C", 0.5, 0.1667, 0.5515], ["C", 0.6667, 0.5, 0.5515], ["C", 0.8333, 0.8333, 0.5515], ["C", 0.6667, 1.0, 0.5515], ["C", 0.8333, 0.3333, 0.5515], ["C", 0.0, 0.6667, 0.5515], ["C", 0.0, 0.1667, 0.5515], ["Si", 0.1667, 0.5, 0.5084], ["Si", 0.3333, 0.8333, 0.5084], ["Si", 0.1667, 1.0, 0.5084], ["Si", 0.3333, 0.3333, 0.5084], ["Si", 0.5, 0.6667, 0.5084], ["Si", 0.5, 0.1667, 0.5084], ["Si", 0.6667, 0.5, 0.5084], ["Si", 0.8333, 0.8333, 0.5084], ["Si", 0.6667, 1.0, 0.5084], ["Si", 0.8333, 0.3333, 0.5084], ["Si", 0.0, 0.6667, 0.5084], ["Si", 0.0, 0.1667, 0.5084], ["C", 0.1667, 0.6667, 0.4941], ["C", 0.3333, 0.0, 0.4941], ["C", 0.1667, 0.1667, 0.4941], ["C", 0.3333, 0.5, 0.4941], ["C", 0.5, 0.8333, 0.4941], ["C", 0.5, 0.3333, 0.4941], ["C", 0.6667, 0.6667, 0.4941], ["C", 0.8333, 0.0, 0.4941], ["C", 0.6667, 0.1667, 0.4941], ["C", 0.8333, 0.5, 0.4941], ["C", 0.0, 0.8333, 0.4941], ["C", 0.0, 0.3333, 0.4941], ["Si", 0.1667, 0.6667, 0.4512], ["Si", 0.3333, 0.0, 0.4512], ["Si", 0.1667, 0.1667, 0.4512], ["Si", 0.3333, 0.5, 0.4512], ["Si", 0.5, 0.8333, 0.4512], ["Si", 0.5, 0.3333, 0.4512], ["Si", 0.6667, 0.6667, 0.4512], ["Si", 0.8333, 0.0, 0.4512], ["Si", 0.6667, 0.1667, 0.4512], ["Si", 0.8333, 0.5, 0.4512], ["Si", 0.0, 0.8333, 0.4512], ["Si", 0.0, 0.3333, 0.4512], ["C", 1.0, 0.5, 0.437], ["C", 0.1667, 0.8333, 0.437], ["C", 0.0, 0.0, 0.437], ["C", 0.1667, 0.3333, 0.437], ["C", 0.3333, 0.6667, 0.437], ["C", 0.3333, 0.1667, 0.437], ["C", 0.5, 0.5, 0.437], ["C", 0.6667, 0.8333, 0.437], ["C", 0.5, 1.0, 0.437], ["C", 0.6667, 0.3333, 0.437], ["C", 0.8333, 0.6667, 0.437], ["C", 0.8333, 0.1667, 0.437], ["Si", 1.0, 0.5, 0.394], ["Si", 0.1667, 0.8333, 0.394], ["Si", 0.0, 0.0, 0.394], ["Si", 0.1667, 0.3333, 0.394], ["Si", 0.3333, 0.6667, 0.394], ["Si", 0.3333, 0.1667, 0.394], ["Si", 0.5, 0.5, 0.394], ["Si", 0.6667, 0.8333, 0.394], ["Si", 0.5, 1.0, 0.394], ["Si", 0.6667, 0.3333, 0.394], ["Si", 0.8333, 0.6667, 0.394], ["Si", 0.8333, 0.1667, 0.394], ["C", 0.1667, 0.6667, 0.3796], ["C", 0.3333, 0.0, 0.3796], ["C", 0.1667, 0.1667, 0.3796], ["C", 0.3333, 0.5, 0.3796], ["C", 0.5, 0.8333, 0.3796], ["C", 0.5, 0.3333, 0.3796], ["C", 0.6667, 0.6667, 0.3796], ["C", 0.8333, 0.0, 0.3796], ["C", 0.6667, 0.1667, 0.3796], ["C", 0.8333, 0.5, 0.3796], ["C", 0.0, 0.8333, 0.3796], ["C", 0.0, 0.3333, 0.3796], ["H", 0.1667, 0.6667, 0.3553], ["H", 0.3333, 0.0, 0.3553], ["H", 0.1667, 0.1667, 0.3553], ["H", 0.3333, 0.5, 0.3553], ["H", 0.5, 0.8333, 0.3553], ["H", 0.5, 0.3333, 0.3553], ["H", 0.6667, 0.6667, 0.3553], ["H", 0.8333, 0.0, 0.3553], ["H", 0.6667, 0.1667, 0.3553], ["H", 0.8333, 0.5, 0.3553], ["H", 0.0, 0.8333, 0.3553], ["H", 0.0, 0.3333, 0.3553], ["Si", 0.9976, 0.5073, 0.0003], ["Si", 0.1695, 0.8429, 0.0005], ["Si", 0.9963, 0.0028, 0.9979], ["Si", 0.1653, 0.3373, 0.0007], ["Si", 0.3305, 0.6698, 0.001], ["Si", 0.3358, 0.1718, 0.9997], ["Si", 0.4994, 0.5065, 0.0011], ["Si", 0.6675, 0.8407, 0.9997], ["Si", 0.5026, 0.0059, 0.9984], ["Si", 0.669, 0.3399, 0.0008], ["Si", 0.8305, 0.6703, 0.9989], ["Si", 0.8349, 0.173, 0.0008], ["C", 0.1656, 0.6723, 0.0145], ["C", 0.3373, 0.0064, 0.014], ["C", 0.1662, 0.1686, 0.013], ["C", 0.3321, 0.5041, 0.0147], ["C", 0.4991, 0.8379, 0.0135], ["C", 0.5011, 0.3384, 0.0143], ["C", 0.6666, 0.6732, 0.0141], ["C", 0.8337, 0.0051, 0.0143], ["C", 0.6662, 0.171, 0.0141], ["C", 0.8321, 0.505, 0.0147], ["C", 0.9992, 0.8374, 0.0131], ["C", 0.0002, 0.3403, 0.0144], ["Si", 0.1663, 0.6676, 0.0574], ["Si", 0.3344, 0.0012, 0.0571], ["Si", 0.1663, 0.1664, 0.0566], ["Si", 0.3332, 0.5007, 0.0575], ["Si", 0.5, 0.8344, 0.0569], ["Si", 0.5002, 0.334, 0.0573], ["Si", 0.6669, 0.668, 0.0571], ["Si", 0.8336, 0.0006, 0.0571], ["Si", 0.6662, 0.1671, 0.0572], ["Si", 0.8331, 0.5008, 0.0574], ["Si", 0.9996, 0.8341, 0.0566], ["Si", 0.9999, 0.3346, 0.0573], ["C", 0.1667, 0.5, 0.0714], ["C", 0.3333, 0.8333, 0.0714], ["C", 0.1667, 1.0, 0.0714], ["C", 0.3333, 0.3333, 0.0714], ["C", 0.5, 0.6667, 0.0714], ["C", 0.5, 0.1667, 0.0714], ["C", 0.6667, 0.5, 0.0714], ["C", 0.8333, 0.8333, 0.0714], ["C", 0.6667, 1.0, 0.0714], ["C", 0.8333, 0.3333, 0.0714], ["C", 0.0, 0.6667, 0.0714], ["C", 0.0, 0.1667, 0.0714], ["Si", 0.1667, 0.5, 0.1145], ["Si", 0.3333, 0.8333, 0.1145], ["Si", 0.1667, 1.0, 0.1145], ["Si", 0.3333, 0.3333, 0.1145], ["Si", 0.5, 0.6667, 0.1145], ["Si", 0.5, 0.1667, 0.1145], ["Si", 0.6667, 0.5, 0.1145], ["Si", 0.8333, 0.8333, 0.1145], ["Si", 0.6667, 1.0, 0.1145], ["Si", 0.8333, 0.3333, 0.1145], ["Si", 0.0, 0.6667, 0.1145], ["Si", 0.0, 0.1667, 0.1145], ["C", 0.1667, 0.6667, 0.1288], ["C", 0.3333, 0.0, 0.1288], ["C", 0.1667, 0.1667, 0.1288], ["C", 0.3333, 0.5, 0.1288], ["C", 0.5, 0.8333, 0.1288], ["C", 0.5, 0.3333, 0.1288], ["C", 0.6667, 0.6667, 0.1288], ["C", 0.8333, 0.0, 0.1288], ["C", 0.6667, 0.1667, 0.1288], ["C", 0.8333, 0.5, 0.1288], ["C", 0.0, 0.8333, 0.1288], ["C", 0.0, 0.3333, 0.1288], ["Si", 0.1667, 0.6667, 0.1717], ["Si", 0.3333, 0.0, 0.1717], ["Si", 0.1667, 0.1667, 0.1717], ["Si", 0.3333, 0.5, 0.1717], ["Si", 0.5, 0.8333, 0.1717], ["Si", 0.5, 0.3333, 0.1717], ["Si", 0.6667, 0.6667, 0.1717], ["Si", 0.8333, 0.0, 0.1717], ["Si", 0.6667, 0.1667, 0.1717], ["Si", 0.8333, 0.5, 0.1717], ["Si", 0.0, 0.8333, 0.1717], ["Si", 0.0, 0.3333, 0.1717], ["C", 1.0, 0.5, 0.1859], ["C", 0.1667, 0.8333, 0.1859], ["C", 0.0, 0.0, 0.1859], ["C", 0.1667, 0.3333, 0.1859], ["C", 0.3333, 0.6667, 0.1859], ["C", 0.3333, 0.1667, 0.1859], ["C", 0.5, 0.5, 0.1859], ["C", 0.6667, 0.8333, 0.1859], ["C", 0.5, 1.0, 0.1859], ["C", 0.6667, 0.3333, 0.1859], ["C", 0.8333, 0.6667, 0.1859], ["C", 0.8333, 0.1667, 0.1859], ["Si", 1.0, 0.5, 0.2289], ["Si", 0.1667, 0.8333, 0.2289], ["Si", 0.0, 0.0, 0.2289], ["Si", 0.1667, 0.3333, 0.2289], ["Si", 0.3333, 0.6667, 0.2289], ["Si", 0.3333, 0.1667, 0.2289], ["Si", 0.5, 0.5, 0.2289], ["Si", 0.6667, 0.8333, 0.2289], ["Si", 0.5, 1.0, 0.2289], ["Si", 0.6667, 0.3333, 0.2289], ["Si", 0.8333, 0.6667, 0.2289], ["Si", 0.8333, 0.1667, 0.2289], ["C", 0.1667, 0.6667, 0.2432], ["C", 0.3333, 0.0, 0.2432], ["C", 0.1667, 0.1667, 0.2432], ["C", 0.3333, 0.5, 0.2432], ["C", 0.5, 0.8333, 0.2432], ["C", 0.5, 0.3333, 0.2432], ["C", 0.6667, 0.6667, 0.2432], ["C", 0.8333, 0.0, 0.2432], ["C", 0.6667, 0.1667, 0.2432], ["C", 0.8333, 0.5, 0.2432], ["C", 0.0, 0.8333, 0.2432], ["C", 0.0, 0.3333, 0.2432], ["H", 0.1667, 0.6667, 0.2676], ["H", 0.3333, 0.0, 0.2676], ["H", 0.1667, 0.1667, 0.2676], ["H", 0.3333, 0.5, 0.2676], ["H", 0.5, 0.8333, 0.2676], ["H", 0.5, 0.3333, 0.2676], ["H", 0.6667, 0.6667, 0.2676], ["H", 0.8333, 0.0, 0.2676], ["H", 0.6667, 0.1667, 0.2676], ["H", 0.8333, 0.5, 0.2676], ["H", 0.0, 0.8333, 0.2676], ["H", 0.0, 0.3333, 0.2676], ["Sc", 0.3349, 0.1369, 0.8109], ["Hf", 0.2632, 0.2408, 0.8694], ["O", 0.6824, 0.3194, 0.6614], ["O", 0.754, 0.2576, 0.8467], ["O", 0.6654, 0.8507, 0.9624], ["O", 0.9682, 0.8394, 0.8318], ["O", 0.3341, 0.8366, 0.9131], ["O", 0.3176, 0.6526, 0.6615], ["O", 0.9775, 0.9969, 0.9611], ["O", 0.4708, 0.1489, 0.7784], ["O", 0.0159, 0.7169, 0.9119], ["Hf", 0.2416, 0.6134, 0.8674], ["O", 0.945, 0.1104, 0.7661], ["Sc", 0.4806, 0.5371, 0.7491], ["O", 0.8179, 0.6591, 0.9623], ["O", 0.6405, 0.5103, 0.7736], ["Hf", 0.1586, 0.6861, 0.9363], ["O", 0.9238, 0.9404, 0.7183], ["O", 0.1779, 0.2053, 0.8261], ["O", 0.5639, 0.8723, 0.7777], ["O", 0.4923, 0.5, 0.964], ["O", 0.9773, 0.6509, 0.79], ["Sc", 0.4784, 0.7223, 0.8111], ["O", 0.8882, 0.0826, 0.8396], ["O", 0.1545, 0.203, 0.712], ["O", 0.2653, 0.8301, 0.7731], ["O", 0.2521, 0.6447, 0.819], ["Hf", 0.9111, 0.3084, 0.7528], ["O", 0.4975, 0.1225, 0.7175], ["O", 0.4553, 0.753, 0.8573], ["Hf", 0.6846, 0.1558, 0.695], ["O", 0.3481, 0.3368, 0.9101], ["O", 0.4656, 0.3618, 0.7285], ["O", 0.6517, 0.4934, 0.9041], ["O", 0.081, 0.2407, 0.8936], ["O", 0.8275, 0.1566, 0.6581], ["O", 0.1541, 0.3221, 0.6615], ["O", 0.3198, 0.6688, 0.9633], ["Sc", 0.3341, 0.0209, 0.9291], ["Sc", 0.9888, 0.8282, 0.6889], ["Hf", 0.8985, 0.2213, 0.8694], ["O", 0.8407, 0.6652, 0.6596], ["O", 0.0271, 0.3738, 0.7907], ["Sc", 0.1439, 0.4754, 0.6932], ["O", 0.1613, 0.8399, 0.6609], ["Hf", 0.7743, 0.6513, 0.8065], ["O", 0.774, 0.0815, 0.9068], ["O", 0.638, 0.8056, 0.6592], ["O", 0.406, 0.8442, 0.7138], ["O", 0.2215, 0.0469, 0.8933], ["Hf", 0.9549, 0.1106, 0.6889], ["Sc", 0.893, 0.4242, 0.8181], ["O", 0.6748, 0.3464, 0.9621], ["Sc", 0.3374, 0.9768, 0.6891], ["Hf", 0.2053, 0.4029, 0.9223], ["O", 0.8083, 0.3555, 0.9052], ["Hf", 0.6056, 0.3176, 0.7521], ["O", 0.9208, 0.6586, 0.7162], ["O", 0.2566, 0.9661, 0.8365], ["O", 0.6087, 0.7301, 0.7296], ["O", 0.1894, 0.8594, 0.9631], ["Sc", 0.4629, 0.9687, 0.7548], ["O", 0.4477, 0.2708, 0.8501], ["O", 0.3343, 0.1595, 0.6629], ["Hf", 0.5076, 0.3626, 0.9362], ["O", 0.1151, 0.5196, 0.9077], ["Sc", 0.1095, 0.0512, 0.7418], ["O", 0.7319, 0.9935, 0.7032], ["Sc", 0.6542, 0.3501, 0.8682], ["O", 0.0485, 0.4137, 0.8493], ["O", 0.0743, 0.5197, 0.7334], ["O", 0.3535, 0.1767, 0.9621], ["O", 0.314, 0.4584, 0.8574], ["O", 0.6245, 0.6688, 0.831], ["Hf", 0.7444, 0.9351, 0.7489], ["O", 0.7759, 0.5121, 0.8381], ["O", 0.9236, 0.8988, 0.8932], ["O", 0.7046, 0.1145, 0.7469], ["O", 0.3768, 0.5987, 0.9078], ["O", 0.6466, 0.7844, 0.9074], ["Sc", 0.0812, 0.7013, 0.7455], ["O", 0.5131, 0.0146, 0.9601], ["Hf", 0.4929, 0.737, 0.693], ["Sc", 0.8384, 0.5469, 0.9288], ["O", 0.1673, 0.9158, 0.7201], ["O", 0.9918, 0.9881, 0.6584], ["O", 0.7836, 0.3584, 0.7787], ["O", 0.8165, 0.8415, 0.7834], ["O", 0.5142, 0.0125, 0.6614], ["Sc", 0.838, 0.5014, 0.6851], ["O", 0.9952, 0.5282, 0.963], ["O", 0.9436, 0.2775, 0.7073], ["O", 0.8318, 0.1815, 0.9641], ["O", 0.15, 0.0278, 0.7846], ["O", 0.1607, 0.341, 0.964], ["Sc", 0.4889, 0.7847, 0.9316], ["O", 0.5204, 0.1897, 0.9131], ["O", 0.1123, 0.7017, 0.8581], ["O", 0.3467, 0.5263, 0.7104], ["O", 0.4899, 0.4886, 0.6611], ["Hf", 0.9737, 0.0163, 0.8079], ["Sc", 0.3493, 0.3351, 0.6896], ["Hf", 0.1629, 0.7791, 0.8133], ["O", 0.7566, 0.3525, 0.7192], ["Hf", 0.8331, 0.9406, 0.9262], ["O", 0.0041, 0.5009, 0.6616], ["Sc", 0.2007, 0.4165, 0.8139], ["Hf", 0.6995, 0.1882, 0.933], ["O", 0.3794, 0.5271, 0.7877], ["Sc", 0.543, 0.6399, 0.8748], ["Hf", 0.0672, 0.8595, 0.8743]]}, "structure_after_r2scan": {"lattice_angstrom": [[9.228, 5.328, 0.0], [-9.228, 5.328, 0.0], [0.0, 0.0, 43.996]], "sites_fractional": [["Si", 0.0008, 0.4971, 0.6234], ["Si", 0.166, 0.8309, 0.6231], ["Si", 0.9985, 0.9945, 0.6208], ["Si", 0.165, 0.329, 0.6234], ["Si", 0.3303, 0.6616, 0.6238], ["Si", 0.3343, 0.1623, 0.6248], ["Si", 0.4994, 0.4959, 0.6241], ["Si", 0.6617, 0.8252, 0.6227], ["Si", 0.5035, 0.9986, 0.6232], ["Si", 0.6678, 0.3267, 0.6237], ["Si", 0.8325, 0.6632, 0.6221], ["Si", 0.8319, 0.1615, 0.6212], ["C", 0.1657, 0.664, 0.6093], ["C", 0.3345, 0.9973, 0.6096], ["C", 0.1677, 0.1638, 0.6093], ["C", 0.3322, 0.4963, 0.6093], ["C", 0.4969, 0.8294, 0.609], ["C", 0.5007, 0.3291, 0.61], ["C", 0.6656, 0.6615, 0.6086], ["C", 0.8308, 0.994, 0.6081], ["C", 0.6667, 0.1631, 0.6079], ["C", 0.8332, 0.4958, 0.6092], ["C", 0.9998, 0.8293, 0.608], ["C", 1.0, 0.3307, 0.6088], ["Si", 0.1665, 0.6662, 0.566], ["Si", 0.3337, 0.9997, 0.5662], ["Si", 0.1675, 0.1667, 0.566], ["Si", 0.3331, 0.4994, 0.5662], ["Si", 0.499, 0.8325, 0.566], ["Si", 0.5001, 0.3325, 0.5665], ["Si", 0.6662, 0.6654, 0.5658], ["Si", 0.8324, 0.9985, 0.5654], ["Si", 0.6662, 0.166, 0.5654], ["Si", 0.8331, 0.499, 0.566], ["Si", 0.9999, 0.8324, 0.5654], ["Si", 0.0003, 0.3334, 0.5658], ["C", 0.1667, 0.5, 0.5515], ["C", 0.3333, 0.8333, 0.5515], ["C", 0.1667, 1.0, 0.5515], ["C", 0.3333, 0.3333, 0.5515], ["C", 0.5, 0.6667, 0.5515], ["C", 0.5, 0.1667, 0.5515], ["C", 0.6667, 0.5, 0.5515], ["C", 0.8333, 0.8333, 0.5515], ["C", 0.6667, 1.0, 0.5515], ["C", 0.8333, 0.3333, 0.5515], ["C", 0.0, 0.6667, 0.5515], ["C", 0.0, 0.1667, 0.5515], ["Si", 0.1667, 0.5, 0.5084], ["Si", 0.3333, 0.8333, 0.5084], ["Si", 0.1667, 1.0, 0.5084], ["Si", 0.3333, 0.3333, 0.5084], ["Si", 0.5, 0.6667, 0.5084], ["Si", 0.5, 0.1667, 0.5084], ["Si", 0.6667, 0.5, 0.5084], ["Si", 0.8333, 0.8333, 0.5084], ["Si", 0.6667, 1.0, 0.5084], ["Si", 0.8333, 0.3333, 0.5084], ["Si", 0.0, 0.6667, 0.5084], ["Si", 0.0, 0.1667, 0.5084], ["C", 0.1667, 0.6667, 0.4941], ["C", 0.3333, 0.0, 0.4941], ["C", 0.1667, 0.1667, 0.4941], ["C", 0.3333, 0.5, 0.4941], ["C", 0.5, 0.8333, 0.4941], ["C", 0.5, 0.3333, 0.4941], ["C", 0.6667, 0.6667, 0.4941], ["C", 0.8333, 0.0, 0.4941], ["C", 0.6667, 0.1667, 0.4941], ["C", 0.8333, 0.5, 0.4941], ["C", 0.0, 0.8333, 0.4941], ["C", 0.0, 0.3333, 0.4941], ["Si", 0.1667, 0.6667, 0.4512], ["Si", 0.3333, 0.0, 0.4512], ["Si", 0.1667, 0.1667, 0.4512], ["Si", 0.3333, 0.5, 0.4512], ["Si", 0.5, 0.8333, 0.4512], ["Si", 0.5, 0.3333, 0.4512], ["Si", 0.6667, 0.6667, 0.4512], ["Si", 0.8333, 0.0, 0.4512], ["Si", 0.6667, 0.1667, 0.4512], ["Si", 0.8333, 0.5, 0.4512], ["Si", 0.0, 0.8333, 0.4512], ["Si", 0.0, 0.3333, 0.4512], ["C", 1.0, 0.5, 0.437], ["C", 0.1667, 0.8333, 0.437], ["C", 0.0, 0.0, 0.437], ["C", 0.1667, 0.3333, 0.437], ["C", 0.3333, 0.6667, 0.437], ["C", 0.3333, 0.1667, 0.437], ["C", 0.5, 0.5, 0.437], ["C", 0.6667, 0.8333, 0.437], ["C", 0.5, 1.0, 0.437], ["C", 0.6667, 0.3333, 0.437], ["C", 0.8333, 0.6667, 0.437], ["C", 0.8333, 0.1667, 0.437], ["Si", 1.0, 0.5, 0.394], ["Si", 0.1667, 0.8333, 0.394], ["Si", 0.0, 0.0, 0.394], ["Si", 0.1667, 0.3333, 0.394], ["Si", 0.3333, 0.6667, 0.394], ["Si", 0.3333, 0.1667, 0.394], ["Si", 0.5, 0.5, 0.394], ["Si", 0.6667, 0.8333, 0.394], ["Si", 0.5, 1.0, 0.394], ["Si", 0.6667, 0.3333, 0.394], ["Si", 0.8333, 0.6667, 0.394], ["Si", 0.8333, 0.1667, 0.394], ["C", 0.1667, 0.6667, 0.3796], ["C", 0.3333, 0.0, 0.3796], ["C", 0.1667, 0.1667, 0.3796], ["C", 0.3333, 0.5, 0.3796], ["C", 0.5, 0.8333, 0.3796], ["C", 0.5, 0.3333, 0.3796], ["C", 0.6667, 0.6667, 0.3796], ["C", 0.8333, 0.0, 0.3796], ["C", 0.6667, 0.1667, 0.3796], ["C", 0.8333, 0.5, 0.3796], ["C", 0.0, 0.8333, 0.3796], ["C", 0.0, 0.3333, 0.3796], ["H", 0.1667, 0.6667, 0.3553], ["H", 0.3333, 0.0, 0.3553], ["H", 0.1667, 0.1667, 0.3553], ["H", 0.3333, 0.5, 0.3553], ["H", 0.5, 0.8333, 0.3553], ["H", 0.5, 0.3333, 0.3553], ["H", 0.6667, 0.6667, 0.3553], ["H", 0.8333, 0.0, 0.3553], ["H", 0.6667, 0.1667, 0.3553], ["H", 0.8333, 0.5, 0.3553], ["H", 0.0, 0.8333, 0.3553], ["H", 0.0, 0.3333, 0.3553], ["Si", 0.998, 0.5054, 0.0003], ["Si", 0.1696, 0.8408, 0.0002], ["Si", 0.9966, 0.0013, 0.998], ["Si", 0.1655, 0.3356, 0.0007], ["Si", 0.3313, 0.6676, 0.0009], ["Si", 0.3355, 0.1697, 0.9995], ["Si", 0.4993, 0.5043, 0.0006], ["Si", 0.6676, 0.8387, 0.9996], ["Si", 0.5028, 0.0042, 0.9986], ["Si", 0.6698, 0.3384, 0.0008], ["Si", 0.831, 0.669, 0.9987], ["Si", 0.8354, 0.1714, 0.0009], ["C", 0.1663, 0.6709, 0.0142], ["C", 0.3369, 0.0047, 0.0139], ["C", 0.1665, 0.1674, 0.013], ["C", 0.3326, 0.5023, 0.0147], ["C", 0.4994, 0.8362, 0.0134], ["C", 0.5014, 0.3369, 0.014], ["C", 0.6665, 0.6711, 0.0138], ["C", 0.8337, 0.0035, 0.0143], ["C", 0.6668, 0.1698, 0.0141], ["C", 0.8327, 0.5039, 0.0146], ["C", 0.9997, 0.836, 0.013], ["C", 0.0007, 0.3389, 0.0144], ["Si", 0.1663, 0.6673, 0.0572], ["Si", 0.3343, 0.0009, 0.057], ["Si", 0.1663, 0.166, 0.0566], ["Si", 0.3333, 0.5004, 0.0574], ["Si", 0.4999, 0.834, 0.0569], ["Si", 0.5002, 0.3337, 0.0571], ["Si", 0.6669, 0.6676, 0.0569], ["Si", 0.8335, 0.0003, 0.057], ["Si", 0.6661, 0.1668, 0.0571], ["Si", 0.8331, 0.5007, 0.0573], ["Si", 0.9996, 0.8336, 0.0565], ["Si", 0.0, 0.3344, 0.0572], ["C", 0.1667, 0.5, 0.0714], ["C", 0.3333, 0.8333, 0.0714], ["C", 0.1667, 1.0, 0.0714], ["C", 0.3333, 0.3333, 0.0714], ["C", 0.5, 0.6667, 0.0714], ["C", 0.5, 0.1667, 0.0714], ["C", 0.6667, 0.5, 0.0714], ["C", 0.8333, 0.8333, 0.0714], ["C", 0.6667, 1.0, 0.0714], ["C", 0.8333, 0.3333, 0.0714], ["C", 0.0, 0.6667, 0.0714], ["C", 0.0, 0.1667, 0.0714], ["Si", 0.1667, 0.5, 0.1145], ["Si", 0.3333, 0.8333, 0.1145], ["Si", 0.1667, 1.0, 0.1145], ["Si", 0.3333, 0.3333, 0.1145], ["Si", 0.5, 0.6667, 0.1145], ["Si", 0.5, 0.1667, 0.1145], ["Si", 0.6667, 0.5, 0.1145], ["Si", 0.8333, 0.8333, 0.1145], ["Si", 0.6667, 1.0, 0.1145], ["Si", 0.8333, 0.3333, 0.1145], ["Si", 0.0, 0.6667, 0.1145], ["Si", 0.0, 0.1667, 0.1145], ["C", 0.1667, 0.6667, 0.1288], ["C", 0.3333, 0.0, 0.1288], ["C", 0.1667, 0.1667, 0.1288], ["C", 0.3333, 0.5, 0.1288], ["C", 0.5, 0.8333, 0.1288], ["C", 0.5, 0.3333, 0.1288], ["C", 0.6667, 0.6667, 0.1288], ["C", 0.8333, 0.0, 0.1288], ["C", 0.6667, 0.1667, 0.1288], ["C", 0.8333, 0.5, 0.1288], ["C", 0.0, 0.8333, 0.1288], ["C", 0.0, 0.3333, 0.1288], ["Si", 0.1667, 0.6667, 0.1717], ["Si", 0.3333, 0.0, 0.1717], ["Si", 0.1667, 0.1667, 0.1717], ["Si", 0.3333, 0.5, 0.1717], ["Si", 0.5, 0.8333, 0.1717], ["Si", 0.5, 0.3333, 0.1717], ["Si", 0.6667, 0.6667, 0.1717], ["Si", 0.8333, 0.0, 0.1717], ["Si", 0.6667, 0.1667, 0.1717], ["Si", 0.8333, 0.5, 0.1717], ["Si", 0.0, 0.8333, 0.1717], ["Si", 0.0, 0.3333, 0.1717], ["C", 1.0, 0.5, 0.1859], ["C", 0.1667, 0.8333, 0.1859], ["C", 0.0, 0.0, 0.1859], ["C", 0.1667, 0.3333, 0.1859], ["C", 0.3333, 0.6667, 0.1859], ["C", 0.3333, 0.1667, 0.1859], ["C", 0.5, 0.5, 0.1859], ["C", 0.6667, 0.8333, 0.1859], ["C", 0.5, 1.0, 0.1859], ["C", 0.6667, 0.3333, 0.1859], ["C", 0.8333, 0.6667, 0.1859], ["C", 0.8333, 0.1667, 0.1859], ["Si", 1.0, 0.5, 0.2289], ["Si", 0.1667, 0.8333, 0.2289], ["Si", 0.0, 0.0, 0.2289], ["Si", 0.1667, 0.3333, 0.2289], ["Si", 0.3333, 0.6667, 0.2289], ["Si", 0.3333, 0.1667, 0.2289], ["Si", 0.5, 0.5, 0.2289], ["Si", 0.6667, 0.8333, 0.2289], ["Si", 0.5, 1.0, 0.2289], ["Si", 0.6667, 0.3333, 0.2289], ["Si", 0.8333, 0.6667, 0.2289], ["Si", 0.8333, 0.1667, 0.2289], ["C", 0.1667, 0.6667, 0.2432], ["C", 0.3333, 0.0, 0.2432], ["C", 0.1667, 0.1667, 0.2432], ["C", 0.3333, 0.5, 0.2432], ["C", 0.5, 0.8333, 0.2432], ["C", 0.5, 0.3333, 0.2432], ["C", 0.6667, 0.6667, 0.2432], ["C", 0.8333, 0.0, 0.2432], ["C", 0.6667, 0.1667, 0.2432], ["C", 0.8333, 0.5, 0.2432], ["C", 0.0, 0.8333, 0.2432], ["C", 0.0, 0.3333, 0.2432], ["H", 0.1667, 0.6667, 0.2676], ["H", 0.3333, 0.0, 0.2676], ["H", 0.1667, 0.1667, 0.2676], ["H", 0.3333, 0.5, 0.2676], ["H", 0.5, 0.8333, 0.2676], ["H", 0.5, 0.3333, 0.2676], ["H", 0.6667, 0.6667, 0.2676], ["H", 0.8333, 0.0, 0.2676], ["H", 0.6667, 0.1667, 0.2676], ["H", 0.8333, 0.5, 0.2676], ["H", 0.0, 0.8333, 0.2676], ["H", 0.0, 0.3333, 0.2676], ["Sc", 0.3387, 0.1298, 0.8109], ["Hf", 0.2667, 0.2333, 0.8693], ["O", 0.6843, 0.3185, 0.6611], ["O", 0.7565, 0.2489, 0.8472], ["O", 0.6656, 0.8474, 0.9622], ["O", 0.972, 0.8325, 0.8319], ["O", 0.3369, 0.8298, 0.9133], ["O", 0.3198, 0.6522, 0.6614], ["O", 0.9792, 0.9943, 0.9612], ["O", 0.4741, 0.144, 0.778], ["O", 0.0175, 0.707, 0.9114], ["Hf", 0.2432, 0.6044, 0.8671], ["O", 0.949, 0.1018, 0.766], ["Sc", 0.4832, 0.5319, 0.7486], ["O", 0.8194, 0.6589, 0.9619], ["O", 0.6431, 0.5051, 0.7731], ["Hf", 0.1604, 0.6792, 0.9365], ["O", 0.9269, 0.9358, 0.718], ["O", 0.1808, 0.1963, 0.8261], ["O", 0.5657, 0.8627, 0.7772], ["O", 0.4918, 0.4961, 0.9634], ["O", 0.9805, 0.6473, 0.7893], ["Sc", 0.4802, 0.7132, 0.811], ["O", 0.8931, 0.0765, 0.8395], ["O", 0.1578, 0.1973, 0.7115], ["O", 0.2689, 0.8242, 0.773], ["O", 0.2537, 0.6349, 0.8187], ["Hf", 0.9125, 0.3038, 0.7527], ["O", 0.5015, 0.1184, 0.7174], ["O", 0.4576, 0.7439, 0.8569], ["Hf", 0.6874, 0.1527, 0.6943], ["O", 0.3521, 0.3319, 0.9095], ["O", 0.4688, 0.3572, 0.7278], ["O", 0.6531, 0.4873, 0.9038], ["O", 0.0841, 0.2337, 0.8935], ["O", 0.8293, 0.1543, 0.6581], ["O", 0.156, 0.3208, 0.6614], ["O", 0.3218, 0.664, 0.9632], ["Sc", 0.3369, 0.015, 0.9296], ["Sc", 0.9926, 0.8259, 0.6883], ["Hf", 0.9009, 0.2115, 0.8696], ["O", 0.842, 0.6628, 0.6595], ["O", 0.0293, 0.3661, 0.7903], ["Sc", 0.1456, 0.4732, 0.6926], ["O", 0.1642, 0.8392, 0.6606], ["Hf", 0.7769, 0.6426, 0.8061], ["O", 0.7751, 0.0741, 0.907], ["O", 0.6402, 0.8058, 0.6589], ["O", 0.4107, 0.8411, 0.7134], ["O", 0.2252, 0.0388, 0.8928], ["Hf", 0.9563, 0.1062, 0.6889], ["Sc", 0.8942, 0.4132, 0.8184], ["O", 0.6767, 0.3439, 0.962], ["Sc", 0.3407, 0.9742, 0.6889], ["Hf", 0.2088, 0.3954, 0.9225], ["O", 0.8103, 0.3504, 0.9056], ["Hf", 0.6078, 0.3121, 0.7517], ["O", 0.9256, 0.6569, 0.7158], ["O", 0.2608, 0.9582, 0.8361], ["O", 0.6132, 0.7246, 0.7288], ["O", 0.1893, 0.8535, 0.9628], ["Sc", 0.4669, 0.963, 0.7548], ["O", 0.4507, 0.263, 0.85], ["O", 0.3364, 0.1582, 0.6626], ["Hf", 0.5091, 0.3578, 0.9364], ["O", 0.12, 0.5129, 0.9078], ["Sc", 0.1121, 0.0468, 0.7417], ["O", 0.7347, 0.9905, 0.7033], ["Sc", 0.6569, 0.3427, 0.8685], ["O", 0.0499, 0.4037, 0.8491], ["O", 0.0762, 0.5164, 0.733], ["O", 0.3536, 0.173, 0.9618], ["O", 0.3167, 0.4501, 0.8569], ["O", 0.6262, 0.659, 0.8305], ["Hf", 0.7474, 0.9286, 0.7489], ["O", 0.7786, 0.5029, 0.8378], ["O", 0.9282, 0.8923, 0.8938], ["O", 0.708, 0.1092, 0.7473], ["O", 0.3799, 0.591, 0.9072], ["O", 0.6494, 0.7761, 0.9072], ["Sc", 0.0852, 0.6983, 0.7453], ["O", 0.5138, 0.0131, 0.9603], ["Hf", 0.4961, 0.7323, 0.6925], ["Sc", 0.8388, 0.5414, 0.9293], ["O", 0.1709, 0.9122, 0.7198], ["O", 0.993, 0.9863, 0.6582], ["O", 0.786, 0.3537, 0.7786], ["O", 0.8189, 0.833, 0.7832], ["O", 0.5158, 0.0112, 0.661], ["Sc", 0.8387, 0.4992, 0.685], ["O", 0.9951, 0.5243, 0.9629], ["O", 0.9476, 0.2739, 0.7075], ["O", 0.8332, 0.1791, 0.9641], ["O", 0.1533, 0.0203, 0.7845], ["O", 0.1616, 0.337, 0.9639], ["Sc", 0.4904, 0.7753, 0.9313], ["O", 0.5222, 0.1846, 0.9131], ["O", 0.1153, 0.6935, 0.8577], ["O", 0.348, 0.5215, 0.7102], ["O", 0.4913, 0.4894, 0.661], ["Hf", 0.9767, 0.0077, 0.8076], ["Sc", 0.3514, 0.3322, 0.6892], ["Hf", 0.1656, 0.7712, 0.8131], ["O", 0.7601, 0.3484, 0.719], ["Hf", 0.8345, 0.9326, 0.9265], ["O", 0.0043, 0.4985, 0.6615], ["Sc", 0.2026, 0.4071, 0.8137], ["Hf", 0.7013, 0.1827, 0.9331], ["O", 0.3812, 0.5175, 0.7875], ["Sc", 0.5462, 0.6314, 0.8745], ["Hf", 0.0696, 0.8507, 0.8745]]}, "definitions": "The barrier for holes is the channel's valence edge less the insulator's, and that for electrons is the insulator's conduction edge less the channel's. By our own rule, the glass's valence edge passes over one filled level for every 20 anions, which in oxides usually puts it 0.2 to 0.7 eV under the highest, and with nitrogen can put it further. Its conduction edge passes over up to as many empty levels that are spread over fewer than ten atoms.", "run_times": ["r²SCAN and HSE06 on the channel's crystal (8 atoms): 8 s on 16 vCPUs (Intel Xeon).", "melt, quench and vibrations of the glass with PET-MAD, 6 runs (99 atoms): 1,914 to 2,050 s each on 4 vCPUs (AMD EPYC).", "r²SCAN relaxation of the glass in the DFT code, 6 runs (99 atoms): 105 to 473 s each on 16 vCPUs (AMD EPYC, Intel Xeon).", "levels of the glass in the DFT code, once with HSE06 and twice with dielectric-dependent PBE0, 6 runs (99 atoms): 345 to 867 s each on 16 vCPUs (AMD EPYC, Intel Xeon).", "melt and quench of the insulator on the channel with PET-MAD, 10 runs (279 atoms): 714 to 1,307 s each on 16 vCPUs (AMD EPYC, Intel Xeon).", "r²SCAN relaxation of the stack in the DFT code, 10 runs (375 atoms): 202 to 486 s each on 16 vCPUs (AMD EPYC)."]}